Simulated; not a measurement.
{"formula": "CsAuSe2", "space_group": "P4/mbm", "property": "orbital make-up of the electronic states", "method": {"name": "r²SCAN+rVV10, with Löwdin's projections of the states", "program": "our DFT code", "known_error": "In our tests on 61 crystals, our DFT code and VASP agreed within 0.05 eV on a centre and 1 point on a share nine times in ten, but another choice of orbitals often changes a share by 10 to 60% of itself, and typically moves a centre by 0.1 eV, or by 0.3 for an early metal's d and 0.7 for a metal's p."}, "notes": ["Our DFT code projects the states on free atoms' orbitals, made orthogonal by Löwdin's method, and our own script averages over energy, so counts and shares are approximate.", "A shell's centre is the mean energy of the middle 80% of its filled states, over all its element's atoms, and its marks are the means around their 10% and 90% points. Its count includes its share of the bonds, so a formally empty shell has one too.", "Energies are from the valence-band top, and states are counted down to −12 eV, or −17 for Cs 5p and Se 4p. A shell may have gaps between its marks, so its centre is a mean and needn't be a level. Weight in a distant band can pull a mark far out, and the centre too.", "The shares of the highest filled and the lowest empty state are means over any states that are degenerate with them. Those within 0.3 eV can differ, since a flatter band nearby can outweigh that state.", "The rest of the states lies in shells that aren't named, such as most elements' outer s, or in no orbital, as between the atoms. Most metals' empty p shells aren't projected on, so their neighbours' counts and shares take in part of that weight.", "The empty d shell of Cs isn't projected on, so the other atoms' shares take in part of that weight.", "These states are calculated without spin–orbit coupling, which would split Au 5d, Cs 5p and Se 4p."], "caution": "The crystal's structure or ground state is in some doubt; see the notes after the results.", "values": {"filled_shells": {"Cs 5p": {"electrons_per_atom": 6.0, "centre_eV": -8.02, "lower_mark_eV": -8.6, "upper_mark_eV": -7.4}, "Au 5d": {"electrons_per_atom": 9.2, "centre_eV": -4.21, "lower_mark_eV": -5.6, "upper_mark_eV": -2.4}, "Se 4p": {"electrons_per_atom": 4.7, "centre_eV": -1.98, "lower_mark_eV": -5.3, "upper_mark_eV": -0.4}}, "shares_within_0.3_eV_of_the_valence_band_top_percent": {"Se 4p": 83, "Au 5d": 13, "the rest": 4}, "shares_within_0.3_eV_of_the_conduction_band_bottom_percent": {"Se 4p": 67, "Au 5d": 21, "the rest": 12}, "shares_of_the_highest_filled_state_percent": {"Se 4p": 84, "Au 5d": 12, "the rest": 4}, "shares_of_the_lowest_empty_state_percent": {"Se 4p": 64, "Au 5d": 20, "the rest": 15}}, "structure": {"cell": {"a": 8.215, "c": 3.744}, "sites": [["Cs", "2a", 0, 0, 0], ["Au", "2d", 0, 0.5, 0], ["Se", "4h", 0.1414, 0.6414, 0.5]], "relaxed_in": "r²SCAN+rVV10", "starting_structure": "a calculated one, made by putting other elements into a structure from the Materials Project or the Crystallography Open Database and relaxing it with the learned potential PET-OMat"}, "ground_state": {"method": "r²SCAN+rVV10", "program": "our DFT code", "energy_above_hull_meV_per_atom": 0, "magnetic_order": "none"}, "notes_on_the_results": {"notes": ["The highest energy at which Cs 5p holds most of the states is −7.23 eV, and the next band begins 1.15 eV above that.", "The remaining notes are on the crystal's structure and ground state.", "Learned potentials relaxed some other structures of this formula and put them higher, and DFT didn't calculate them, so one may still be lower.", "At its size, the gap in r²SCAN+rVV10 is typically 20 to 40% too narrow, by our tests, and can be under half the real one."]}, "run_times": {"this_property": ["Our DFT code, r²SCAN+rVV10 single point with density of states (8 atoms, 63 k-points, 735-point k-mesh for the density of states): 20 s on 16 vCPUs (Intel Xeon)."]}}